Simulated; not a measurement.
{"formula": "Fe2Sb3", "space_group": "R-3c", "property": "relaxed structure and formation energy", "method": {"name": "r²SCAN", "program": "dft", "known_error": "On magnetic metals in our tests, it missed measured formation enthalpies by 0.08 eV per atom and volumes by 2% on average. Its competing phases and elements may have used any of our builds. Put on one zero, their energies agreed within 0.13 meV per atom in nine of ten, but about one magnetic run in fifty ended in another state."}, "notes": ["A learned potential took the relaxation's first steps, and DFT finished it. No distortion of lower symmetry was looked for, except any that an order of spins or orbitals brings, so the crystal may be unstable against one.", "The values with spin–orbit coupling rest on a further run, with no atom moved and the spins started along c. All the others leave it out.", "The hull is built from a list of measured and predicted phases of these elements, in the same method. Most of those were relaxed by a learned potential and then loosely by DFT, which in a few left the potential's cell as it was.", "In our tests the cohesive energies of 22 transition metals missed by 0.4 eV per atom on average, and a compound carries its elements' errors in proportion.", "The states at the Fermi level are averaged over about 0.1 eV.", "Our list of phases has no other structure of this formula, so none was compared.", "r²SCAN puts the magnetic metals Cr, Fe and Co too low in energy beside many of their compounds, so one that has been made can seem unstable, most of all where that element is among its competing phases. In our tests, the formation energies of CoSb, Co₂P, Zr₂Co, HfCo₂, FeGe, FeSi and Cr₃Si lay about 0.1 to 0.2 eV per atom above measured ones, but those of Pt's alloys with Cr or Fe (CrPt₃, FePt, FePt₃ and Fe₃Pt) lay about as far below.", "r²SCAN can give a metal moments that are too large, or that the real one lacks, and can choose the wrong order."], "structure": {"cell": {"a": 6.734, "c": 15.946}, "sites": [["Fe", "12c", 0, 0, 0.1719], ["Sb", "18e", 0.3461, 0, 0.25]], "relaxed_in": "r²SCAN", "before_relaxation": {"source": "a calculated one from the Open Quantum Materials Database", "space_group": "R-3c", "cell": {"a": 6.441, "c": 16.246}, "sites": [["Fe", "12c", 0, 0, 0.1696], ["Sb", "18e", 0.3471, 0, 0.25]]}}, "values": {"formation_energy_eV_per_atom": 0.109, "energy_above_hull_meV_per_atom": 109, "cohesive_energy_eV_per_atom": 3.28, "band_gap_eV": 0.0, "states_at_fermi_level_per_eV_per_atom": 0.53, "unenhanced_sommerfeld_coefficient_mJ_per_K2_per_mol_of_atoms": 1.26, "density_g_per_cm3": 7.59, "volume_Å3_per_atom": 20.87, "magnetic_order": "antiferromagnetic", "kind_of_order_is_decided_in_this_method": true, "net_moment_μB_per_formula_unit": 0.0, "formation_energy_with_spin_orbit_eV_per_atom": 0.111, "band_gap_with_spin_orbit_eV": 0.0, "states_at_fermi_level_with_spin_orbit_per_eV_per_atom": 0.53, "dimensions_of_bonding": 3, "is_polar": false, "nearest_neighbours_Å": {"Fe–Fe": 2.49, "Fe–Sb": 2.62}, "neighbours": {"Fe": "1 Fe at 2.49 Å and 6 Sb (3 at 2.62 and 3 at 2.64 Å)", "Sb": "4 Fe (2 at 2.62 and 2 at 2.64 Å)"}, "shortest_distances_of_other_pairs_Å": {"Sb–Sb": 3.45}, "lowest_mixture_of_other_formulas": [{"formula": "Sb", "share_of_atoms": 0.6}, {"formula": "Fe", "share_of_atoms": 0.4}], "energy_above_that_mixture_meV_per_atom": 109}, "notes_on_the_results": {"notes": ["The formation energy is relative to ferromagnetic bcc Fe and rhombohedral Sb.", "The relaxed crystal is itself among the listed phases, one from OQMD."]}, "run_times": {"relaxation_and_ground_state": ["The learned potential PET-OMat, first guess at the structure, which DFT may not use (10 atoms): 8 s on 4 vCPUs (Intel Xeon).", "r²SCAN single point, 6 runs (10 atoms): from 11 s (196 k-points, light settings) to 29 s (196 k-points, spin-polarised, light settings) on 4 vCPUs (Intel Xeon), summing to 2.1 min.", "r²SCAN single point, 10 runs (spin-polarised): from 8 s (10 atoms, 196 k-points, light settings) to 33 s (20 atoms, 108 k-points, light settings) on 16 vCPUs (Intel Xeon), summing to 3.4 min.", "r²SCAN relaxation, 3 runs (spin-polarised): from 23 s (10 atoms, 6×6×6 k-mesh, 7 steps) to 75 s (20 atoms, 96 k-points, 8 steps) on 16 vCPUs (Intel Xeon), summing to 2.3 min.", "r²SCAN single point with band energies (10 atoms, 448 k-points, bands at 116 k-points, spin-polarised): 45 s on 16 vCPUs (Intel Xeon).", "r²SCAN single point with density of states (10 atoms, 108 k-points, 864-point k-mesh for the density of states, spin-polarised): 32 s on 16 vCPUs (Intel Xeon).", "r²SCAN+SOC single point with density of states (10 atoms, 108 k-points, 864-point k-mesh for the density of states): 1.9 min on 16 vCPUs (Intel Xeon).", "Together these used 2.5 vCPU-hours."]}}